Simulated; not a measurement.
{"formula": "MgV4S8", "space_group": "F-43m", "property": "effective masses", "method": {"name": "r²SCAN without spin–orbit coupling or phonons, as the bare bands' conductivity masses, averaged over each edge's carriers at 300 K", "program": "The DFT code and BoltzTraP2 26.3.1"}, "notes": ["The distance to the next band is the least at one k-point, among the states within 0.1 eV of the edge.", "A density-of-states mass is that of one band with both spins which would hold as many carriers.", "The moments are held in their order, which a real crystal may have lost at 300 K. Another order, even of nearly the same energy, can halve or double a heavy mass.", "The remaining notes are on the crystal's structure and ground state.", "r²SCAN can choose the wrong magnetic order, or give one to a crystal that really has none."], "caution": "Some of these results are doubtful; see the notes after them.", "values": {"electron_mass_mₑ": 4.1, "electron_density_of_states_mass_mₑ": 2.5, "effective_density_of_conduction_states_at_300_K_per_cm3": 1e+20, "conduction_bottom_at": "Γ", "distance_to_the_next_conduction_band_of_its_spin_eV": 0.0, "distance_to_the_conduction_bottom_of_the_other_spin_eV": 0.08, "hole_mass_mₑ": 5.8, "hole_density_of_states_mass_mₑ": 12, "effective_density_of_valence_states_at_300_K_per_cm3": 1.1e+21, "valence_top_at": "X", "distance_to_the_next_valence_band_of_its_spin_eV": 0.0, "distance_to_the_valence_top_of_the_other_spin_eV": 0.18}, "structure": {"cell": {"a": 9.869}, "sites": [["Mg", "4a", 0, 0, 0], ["V", "16e", 0.3888, 0.3888, 0.3888], ["S", "16e", 0.1388, 0.1388, 0.1388], ["S", "16e", 0.6246, 0.6246, 0.6246]], "relaxed_in": "r²SCAN", "starting_structure": "a calculated one from the Materials Project"}, "ground_state": {"method": "r²SCAN", "program": "dft", "energy_above_hull_meV_per_atom": 11, "magnetic_order": "ferromagnetic"}, "notes_on_the_results": {"notes": ["Two bands of one spin meet at the conduction bottom, to within 5 meV.", "Two bands of one spin meet at the valence top, to within 5 meV.", "HSE06 puts the valence top at Γ, so the holes' masses may differ from these.", "The gap of these bands, 0.73 eV, is well under HSE06's, 1.65, but HSE06 can overstate the gaps of such compounds, so either may be the nearer.", "The remaining notes are on the crystal's structure and ground state.", "Learned potentials relaxed some other structures of this formula and put them higher, and DFT didn't calculate them, so one may still be lower.", "Without a U, the gap in r²SCAN of a compound with moments on an open d shell can be several times too narrow."], "on_the_method": {"known_error": "We have no test on magnets or on bands as narrow as its electrons' and holes', whose masses depend strongly on the functional, and whose real carriers often hop as small polarons."}}, "run_times": {"this_property": ["r²SCAN single point with band energies (13 atoms, 6×6×6 k-mesh, bands at 16 k-points, spin-polarised): 26 s on 4 vCPUs (AMD EPYC).", "r²SCAN single point with band energies, 4 runs (13 atoms, 6×6×6 k-mesh, spin-polarised): from 23 s (bands at 96 k-points) to 55 s (bands at 320 k-points) on 16 vCPUs, summing to 2.7 min.", "BoltzTraP2, band interpolation and Boltzmann transport (13 atoms, 18 bands, 296 irreducible k-points): 10 s on 4 vCPUs (AMD EPYC).", "Together these used 46 vCPU-minutes."]}}